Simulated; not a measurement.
{"step": "AlH3Cl* + WCl4* → WHCl4* + AlH2Cl*", "face": "W(110)", "about": "Part of a network of reactions for the thermal atomic layer deposition of W on itself. The slab was cut from the crystal at rev-vdW-DF2's lattice (a = 3.172 Å), and is 6.7 Å thick, with its lowest 50% of atoms held. In rev-vdW-DF2's tests of this slab with Cl, CO and an adatom, a finer k-mesh than the energies' moved an energy of adsorption by up to 0.04 eV (2.1%), a wider cell (where the site was the same) by 0.010 eV (0.5%), and more held layers by 0.02 eV (0.8%), where the percentages are of those energies' mean size.", "method": "Plane-wave PAW DFT in our DFT code. rev-vdW-DF2 made the structures and vibrations, from starts that learned potentials proposed, and r²SCAN+rVV10, optB88-vdW and RPBE are single points on those structures. optB88-vdW is close kin to rev-vdW-DF2, so their agreement shows little, and RPBE has no dispersion, so it binds large fragments too weakly. A star marks what is adsorbed. Each fragment is alone in its cell on a clean face, where a film that grows is crowded and rough. Energies are electronic, with no zero-point energy unless they say so. The slab is W64, with its lowest 32 atoms held, in a cell of 1.14 nm² by 25 Å, with a dipole correction. Its k-mesh is 3×3 for structures and 3×3 for energies, which are extrapolated from a Gaussian smearing of 0.2 eV. Each energy had a search for lower electronic states. rev-vdW-DF2's also tested for a magnet, and the other methods have spin only where it found one. Wavenumbers are with the slab held still, so by the reduced mass the stretch of a bond to one of its atoms is too low, by up to about half where that atom is much the lighter. Reactants and products are each at their lowest found, and apart, from runs that aren't among those timed here. Atoms count as bonded within 1.22 times the sum of their covalent radii plus 0.1 Å, and hollows of different stacking aren't told apart.", "search": "The learned potential PET-MAD began 18 scans and 40 guesses with the bonds half made, and refined the lowest, which it also tried at 24 other places. Another learned potential climbed from 32 copies of the lowest tops. DFT tried 3 of the lowest paths, and a lower one may exist. Moves between sites and conformers are taken to be faster than the step. One calculator jumped between all these structures, which is the likely cause of any warning on its trajectory's energy.", "known_errors": ["Against 15 barriers of small molecules on Ru, Rh, Ir and NiAl, derived from measurements (three are those of functionals that match molecular beams, one of them RPBE), the mean absolute error was 0.41 eV (46% of the mean size) in rev-vdW-DF2, 0.50 (55%) in r²SCAN+rVV10, 0.35 (39%) in optB88-vdW and 0.16 (18%) in RPBE. On average rev-vdW-DF2 put the 7 from the gas 0.56 eV (77%) too low, the 5 splittings on the surface 0.29 eV (31%) too low and the 3 recombinations 0.28 eV (22%) too high. In rev-vdW-DF2, 29 differences between them of over 0.2 eV (0.87 on average) were 58% off, and 86% had the right sign. So rev-vdW-DF2 missed our pass mark (0.2 eV and 25%, with differences under 50% off and 85% right in sign). RPBE met it. Trends between faces are barely tested. No measured case had a halogen, a precursor or a large ligand, or was on Mo or a silicide.", "In all 26 whole reactions that were checked against tabulated enthalpies (of metal halides, carbonyls and RuO₄), all four methods put the way from the gaseous precursor to the film too far uphill, by a mean 1.6 to 1.9 eV a molecule (47% to 57% of the mean size). Their spread doesn't show this error, and how it's shared among the steps is unknown.", "A random 162 steps were searched again on PET-MAD alone, about three times as hard and from another seed. In rev-vdW-DF2 its top was over 0.1 eV lower (about 14% of a typical barrier) in 24, and that much higher in 11. Only 10 of the lower ones were converged saddles that lead to the products, and those were at most 0.5 eV lower.", "As a test of the program alone, VASP made r²SCAN+rVV10 single points on the same structures for 1099 steps of smaller fragments without spin. Its barriers differed from our DFT code's by a mean 0.004 eV (0.6% of their mean size), and by at most 0.03."], "outcome": "On the lowest proposed path DFT couldn't converge this step's saddle, so the barrier is only an estimate, which may be too high or too low. The top is no stationary point: DFT relaxed it with its reacting coordinates held where PET-MAD's path was highest, and with springs on any other bond within the adsorbate that was about to part. ", "reaction_energy_eV": {"rev-vdW-DF2": 0.1, "r²SCAN+rVV10": 0.14, "optB88-vdW": 0.09, "RPBE": -0.17, "range": "0.31 eV, 248% of their mean size (0.05 eV without RPBE)", "signs": "differ, but only by RPBE's"}, "in_rev-vdW-DF2": {"apart": {"AlH3Cl*": "Al to 3 W; H to 1 W (×3)", "WCl4*": "W to 4 W; Cl to 1 W (×3); Cl to 2 W", "AlH2Cl*": "Al to 3 W; H to 1 W (×2)", "WHCl4*": "W to 4 W; Cl to 1 W (×3); H to 1 W"}, "at_the_top": {"bonds_to_the_slab_Å": {"Al1–W(s)": [2.69, 2.71, 2.71], "H3–W(s)": [1.83], "H4–W(s)": [1.81], "H5–W(s)": [1.81], "W6–W(s)": [2.55, 2.58, 3.26, 3.27], "Cl7–W(s)": [2.54, 2.74, 2.88], "Cl8–W(s)": [2.53, 2.7, 2.87], "Cl9–W(s)": [2.51]}, "own_bonds_Å": {"Al1–Cl2": 2.1, "Al1–H3": 2.03, "Al1–H4": 1.81, "Al1–H5": 1.86, "W6–Cl7": 2.58, "W6–Cl8": 2.59, "W6–Cl9": 2.43, "W6–Cl10": 2.33}, "bader_charge_e": -1.54, "bader_charges_e": {"Al1": 1.99, "Cl2": -0.78, "W6": 1.1, "Cl7": -0.56, "Cl8": -0.56, "Cl9": -0.54, "Cl10": -0.52}, "work_function_eV": {"clean": 5.02, "with_it": 5.59}, "d_band_centre_of_the_bonded_atoms_when_clean_eV": 0.0, "largest_move_of_a_slab_atom_Å": 0.13}}, "run_times": ["a search for a fragment's poses with the learned potential PET-MAD (69 atoms): 126 s on 16 vCPUs (AMD EPYC).", "a search for a step's saddles with the learned potential PET-MAD (74 atoms): 1,368 s on 16 vCPUs (AMD EPYC).", "rev-vdW-DF2 search for a saddle and its ends in our DFT code, with the learned potential PET-MAD choosing the steps (74 atoms): 3,122 s on 16 vCPUs (AMD EPYC).", "rev-vdW-DF2 relaxation of a slab in our DFT code (64 atoms): 78 s on 16 vCPUs (Intel Xeon).", "rev-vdW-DF2 single point on a slab in our DFT code, with a search for lower electronic states, 3 runs (64 to 74 atoms): 122 to 322 s each on 16 vCPUs (AMD EPYC, Intel Xeon).", "r²SCAN+rVV10 single point on a slab in our DFT code, with a search for lower electronic states, 2 runs (64 to 74 atoms): 151 to 184 s each on 16 vCPUs (AMD EPYC).", "optB88-vdW single point on a slab in our DFT code, with a search for lower electronic states, 2 runs (64 to 74 atoms): 45 to 114 s each on 16 vCPUs (AMD EPYC, Intel Xeon).", "RPBE single point on a slab in our DFT code, with a search for lower electronic states, 2 runs (64 to 74 atoms): 29 to 75 s each on 16 vCPUs (AMD EPYC, Intel Xeon).", "searches for saddles and their ends with a learned potential, and not DFT (74 atoms): 10 s on one shared H100.", "rev-vdW-DF2 force constants of an adsorbate by finite differences in our DFT code, 2 runs (74 atoms): 755 to 1,784 s each on 16 vCPUs (AMD EPYC, Intel Xeon)."]}